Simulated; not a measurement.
{"series": "The size of In on a site of Si in metals", "what_changes": "the host", "about": "These values are gathered from the members' own records, and the series may have further members that aren't given here. A pair of members is compared in the methods that have both. The methods disagree on it if two put it in opposite orders, each by more than any stated margin, and it's otherwise too close to tell if one is within that margin. Signs are counted likewise. A percentage is null where the mean size is within the margin. Agreement between methods doesn't show that they're right.", "quantities": [{"quantity": "the relaxation volume, in Å³", "methods_and_checks": ["Plane-wave PAW DFT, from supercells' stresses, with each method on its own lattice. On about 4×4×4 k-points the main method (PBEsol, or RPBE in Fe, Co and Ni) missed 63 measured volumes of solutes and vacancies in elemental metals by just over 25% of their mean size on average, with every clear sign right, which narrowly fails a mark that was set beforehand. It was worst in iron and for both vacancies that were checked, whose contractions came out about twice the measured ones. No compound was checked. The series' departures from straight lines depend on the k-mesh, and are unsure."], "members": [{"member": "B20 CoSi", "PBEsol": 9.7, "r²SCAN": 10.1, "RPBE": 11.0}, {"member": "C11b MoSi2", "PBEsol": 8.6, "r²SCAN": 8.9, "RPBE": 9.6}, {"member": "C54 TiSi2", "PBEsol": 10.5, "r²SCAN": 11.2, "RPBE": 11.8}, {"member": "fluorite-type CoSi2", "PBEsol": 10.2, "r²SCAN": 10.6, "RPBE": 11.6}, {"member": "fluorite-type NiSi2", "PBEsol": 8.4, "r²SCAN": 8.8, "RPBE": 9.7}, {"member": "orthorhombic NiSi", "PBEsol": 8.9, "r²SCAN": 9.3, "RPBE": 10.2}], "agreement": {"margin": 0.7, "all methods": {"on_each_member's_sign": {"agree": 6, "disagree": 0}, "on_each_pair's_order": {"agree": 10, "disagree": 0, "too_close_to_tell": 5}}, "r²SCAN against PBEsol": {"on_each_member's_sign": {"agree": 6, "disagree": 0}, "on_each_pair's_order": {"agree": 10, "disagree": 0, "too_close_to_tell": 5}, "mean_difference": 0.433, "mean_absolute_difference_as_percent_of_the_mean_size": 4.6, "mean_absolute_difference_in_changes_between_members_as_percent_of_their_mean_size": 12.4}, "RPBE against PBEsol": {"on_each_member's_sign": {"agree": 6, "disagree": 0}, "on_each_pair's_order": {"agree": 10, "disagree": 0, "too_close_to_tell": 5}, "mean_difference": 1.27, "mean_absolute_difference_as_percent_of_the_mean_size": 13.5, "mean_absolute_difference_in_changes_between_members_as_percent_of_their_mean_size": 12.4}}}]}